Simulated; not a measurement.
{"formula": "Zn8Se7S", "space_group": "F-43m", "property": "barrier to an ion's migration", "of": {"ion": "Zn", "charge": 2, "mechanism": "interstitial", "path": "the easiest"}, "method": {"name": "r²SCAN in a supercell, on paths from nudged elastic bands in the learned potential PET-MAD", "program": "The DFT code, with UPET 0.3.1 and ASE 3.30 for the paths", "known_error": "For insulators' own interstitials we have compared only four barriers with measurements, and plain r²SCAN was 0.2 to 0.4 eV too low for F in three fluorites, and 0.06 for Ag in AgBr."}, "notes": ["The barrier is the least energy, above the lowest form of one isolated interstitial, at which the hops that were found join into an endless path. The energy to make the interstitial, its binding to other defects, and zero-point motion are left out.", "The supercell has 64 atoms and repeats every 11.3 Å, with the crystal's lattice held. The interstitial is made by adding Zn²⁺, against a uniform background charge, so no polaron goes with it.", "The potential's own values and the hops' lengths come from structures that the learned potential PET-MAD relaxed and DFT didn't. The potential was trained on r²SCAN, and has no notion of charge.", "Within one search, any second potential only recalculates the energies, with no atom moved, and its figures aren't given here.", "Fixed settings of the search for hops, unless a run says otherwise: BFGS relaxes the defect's forms to 0.015 eV/Å or for 150 steps, whichever comes first. A band starts with 5 to 9 images between its ends, and has springs of 1 eV/Å² and the improved tangent. FIRE moves it to 0.3 eV/Å or for 25 steps, and then, with its top image climbing and looser limits for the others, to 0.04 eV/Å or for 80 steps. A band that passes a resting place is split there. A top image that hasn't settled is then moved on its own, by BFGS. A hop is given up if its ends relax to other places, if over 0.12 eV/Å is left on its top image, or if an atom jumps over 2.2 Å between images. In a larger cell BFGS relaxes each form and saddle to 0.01 eV/Å or for 110 steps, with a saddle kept from moving along its band. Any band still running 120 minutes into the search is stopped, and so is any relaxation at 180 minutes.", "Fixed settings of DFT's correction of a hop: it takes up to 10 quasi-Newton steps, which start from the potential's force constants and move no atom over 0.2 Å. They end once the next is predicted to change the energy by under 0.02 eV, or 0.06 after the last that is allowed, and that change is added. A saddle whose first forces reach 0.15 eV/Å (rms) is also tested by a step off it, if any step is left.", "The remaining notes are on the crystal's structure and ground state.", "The gap in r²SCAN is typically 20 to 30% too narrow, by our tests."], "caution": "Some of these results are doubtful; see the notes after them.", "structure": {"cell": {"a": 11.264}, "sites": [["Zn", "16e", 0.1252, 0.1252, 0.1252], ["Zn", "16e", 0.6216, 0.6216, 0.6216], ["Se", "4a", 0, 0, 0], ["Se", "24g", 0.5006, 0.25, 0.25], ["S", "4b", 0.5, 0.5, 0.5]], "relaxed_in": "r²SCAN", "starting_structure": "an ordered model of a disordered alloy, made by putting other elements into a structure from the Materials Project or the Crystallography Open Database and relaxing it with the learned potential PET-OMat"}, "values": {"barrier_eV": 0.64, "path_crosses_the_crystal": "in all three directions", "hops_calculated_in_DFT": [{"between": "form A and form C", "length_Å": 2.44, "direction": "along ⟨111⟩", "saddle_above_the_lowest_form_eV": 0.43}, {"between": "form B and form D", "length_Å": 2.46, "direction": "along ⟨111⟩", "saddle_above_the_lowest_form_eV": 0.5}, {"between": "form A and form A", "length_Å": 4.0, "direction": "along ⟨110⟩", "saddle_above_the_lowest_form_eV": 0.64}, {"between": "form B and form B", "length_Å": 3.95, "direction": "along ⟨110⟩", "saddle_above_the_lowest_form_eV": 0.71}, {"between": "form A and form B", "length_Å": 3.98, "direction": "along ⟨110⟩", "saddle_above_the_lowest_form_eV": 0.71}, {"between": "form A and form B", "atoms_move_by_Å": [2.85, 2.77], "saddle_above_the_lowest_form_eV": 0.77}, {"between": "form A and form B", "atoms_move_by_Å": [2.82, 2.82], "saddle_above_the_lowest_form_eV": 0.84}], "energy_above_the_lowest_form_eV": {"form A": 0.0, "form B": 0.1}, "neighbours_of_the_moving_ion": {"at_the_limiting_saddle": "5 Se at 2.55 to 2.97 Å and 1 S at 3.11 Å", "nearest_other_atom_there": "Zn at 2.60 Å", "nearest_Se_there_had_they_not_moved": "2.55 to 3.01 Å"}, "by_the_learned_potential_alone": {"barrier_without_size_correction_eV": null, "energies_along_the_limiting_hop_without_size_correction_eV": [0.0, 0.22, 0.5, 0.6, 0.55, 0.49, 0.55, 0.6, 0.49, 0.24, 0.0], "limiting_hop_bows_by_Å": 1.3}}, "ground_state": {"method": "r²SCAN", "program": "dft", "energy_above_hull_meV_per_atom": 5, "magnetic_order": "none"}, "notes_on_the_results": {"notes": ["As the potential relaxes it in this supercell, without DFT, the interstitial can rest in several forms. Form A is at (0.13, 0.13, 0.87), with 4 Se at 2.46 Å and 6 Zn at 2.95 to 2.98 Å. Form B, which is 0.10 eV higher, is at (0.12, 0.12, 0.38), with 1 S at 2.38 Å and 3 Se at 2.46 Å. Form C, which is 0.33 eV higher, is at (0.25, 0.25, 0.75), with 6 Se at 2.81 Å and 4 Zn at 2.66 Å. Form D, which is 0.42 eV higher, is at (0.25, 0.75, 0.75), with 6 Se at 2.80 to 2.83 Å and 4 Zn at 2.61 Å.", "For the lowest interstitial and the other form, DFT's energy is that of a structure which the potential relaxed and DFT didn't, since DFT's forces on it were already small.", "The barrier isn't corrected for the strain between the defect and its periodic copies, which is often worth 0.1 eV. The potential's correction, from a cell of 256 atoms (19.5 Å), wasn't applied, since its energies, on structures that it relaxed and DFT didn't, shift there against each other by up to 0.17 eV, which is more than strain would explain, so the cell's size may matter more than usual.", "In the potential, and before any correction for the cell's size, the limiting hop has a resting place on the way, 0.10 eV below the saddle.", "On the potential's interstitial and saddle, r²SCAN found forces of 0.10 eV/Å (rms). Relaxing the saddle in r²SCAN moved atoms by up to 0.40 Å. That took 2 steps for the saddle.", "The potential's own barrier has no value, since the interstitial's forms shift against each other by 0.17 eV between supercells of 64 and 256 atoms. Taken as they stand, its energies give 0.60 eV in this supercell.", "The search follows a limited number of forms and hops, and can miss a lower path. Of 21 candidate hops, 17 were followed to a saddle, and 6 of those proved to be several hops in a row."]}, "run_times": {"this_property": ["The learned potential PET-MAD, relaxations and nudged elastic bands for an interstitial's hops (65 atoms, at least 17 paths, minima and saddles relaxed again with 257 atoms): 32 min on 16 vCPUs (Intel Xeon).", "The learned potential PET-MAD, finite-difference Hessian to precondition DFT's steps, 9 runs (65 atoms): 45 to 71 s each on 4 vCPUs, summing to 8.3 min.", "r²SCAN single point, 19 runs (65 atoms, 1 k-point, charged cell): 27 to 43 s each on 4 vCPUs (AMD EPYC), summing to 11 min.", "Together these used 9.9 vCPU-hours."]}}